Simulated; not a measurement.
{"material": "β-Ga₂O₃/β-AlGaO₃ on β-Al₀.₅Ga₁.₅O₃(001)", "family": "junctions of β-Ga₂O₃'s alloys", "design": {"substrate": "beta-Al0.5Ga1.5O3", "face": "001", "first": "beta-Ga2O3", "second": "beta-AlGaO3"}, "junction": "β-Ga₂O₃/β-AlGaO₃ on β-Al₀.₅Ga₁.₅O₃(001)", "structure": "β-gallia", "substrate": "β-Al₀.₅Ga₁.₅O₃", "face": "(001)", "method": {"program": "dft", "version": "0.2.0 for most permittivities and relaxations of superlattices", "settings": "PAW at 520 eV. Each layer is relaxed in r²SCAN as a strained bulk crystal. Its band edges are those of a dielectric-dependent hybrid, which is PBE0 with its share of exact exchange set once to the inverse of the layer's electronic permittivity in r²SCAN. r²SCAN adds the shifts from a finer k-mesh and from spin–orbit coupling. The potentials at the atoms of an r²SCAN superlattice line up the two layers, whose middles are held while the interfaces relax, and the barriers are the mean of its two interfaces'."}, "check_against_measurements": {"summary": "The barrier for electrons was compared with 10 measured junctions of β-(Al,Ga)₂O₃ on β-Ga₂O₃ (Bhuiyan et al., 2020, 2021 and 2023; Wakabayashi et al., 2018), each a valence offset from photoemission plus measured gaps, with up to 52% Al, which was rounded to eighths. Its mean error was 0.07 eV in a value and 0.12 eV in a change between two junctions, but nine of the ten come from one laboratory and are uncertain by 0.15 to 0.2 eV, and four are on (100), which isn't offered here since its calculated value depends by up to 0.2 eV on where the alloy's cell is cut. The barrier for holes, on which the type of alignment rests, failed its check, and the face's effect, alloys with In or more Al, other substrates and the gaps are unchecked.", "properties": {"barrier for electrons": {"bar": "met", "least_change_taken_as_resolved": "0.2 eV"}}, "failed": {"barrier for holes": "an error in a change of 0.133 eV, against a bar of 0.06 and 0.125 for predicting no change"}}, "warnings": "An alloy is one small ordered cell, the interfaces are undoped, and the atoms don't vibrate. Whether a layer could be grown, or would relax its strain, separate or take another structure, is untested.", "definitions": "The barrier for electrons is the second layer's conduction edge less the first's, and that for holes is the first's valence edge less the second's. Of the four methods, the last is the result, and the only one that the check against measurements speaks of. The substrate only sets the lattice in the plane. Strain is positive under tension, against a lattice that in an alloy is interpolated linearly between calculated ones.", "barriers_from_the_first_layer_into_the_second_eV": {"r²SCAN": {"electrons": 0.859, "holes": -0.149}, "HSE06": {"electrons": 0.815, "holes": -0.126}, "dielectric-dependent hybrid": {"electrons": 0.944, "holes": 0.096}, "that hybrid with spin–orbit coupling": {"electrons": 0.944, "holes": 0.096}}, "calculated_alignment": "between straddling and staggered, as one barrier is under 0.1 eV", "layers": [{"material": "β-Ga₂O₃", "is_an_ordered_model_of_an_alloy": false, "strains_along_the_cell_vectors_in_the_plane_percent": [-0.91, -1.05], "principal_strains_in_the_plane_percent": [-1.05, -0.91], "strain_along_the_growth_percent": 0.63, "mean_bonds_A": {"Ga–O": 1.989, "Ga–O in tetrahedra": 1.839}, "electronic_permittivity_r2scan": 3.76, "share_of_exact_exchange": 0.266, "orbitals_of_the_edges_r2scan": {"valence": {"O 2p": 0.986, "Ga 3d": 0.007}, "conduction": {"O 2s": 0.321, "O 2p": 0.009, "Ga 4s": 0.654, "Ga 4p": 0.015}}, "gap_eV": {"r²SCAN": 3.12, "HSE06": 4.268, "dielectric-dependent hybrid": 5.15, "that hybrid with spin–orbit coupling": 5.15}, "structure_before_relaxing_A": {"symbols": ["O", "O", "O", "O", "O", "O", "O", "O", "O", "O", "O", "O", "Ga", "Ga", "Ga", "Ga", "Ga", "Ga", "Ga", "Ga"], "cell": [[12.142, 0.0, 0.0], [0.0, 3.007, 0.0], [-1.394873, 0.0, 5.67463]], "positions": [[1.849994, 0.0, 0.624209], [7.920994, 1.5035, 0.624209], [5.66395, 0.0, 1.45838], [11.73495, 1.5035, 1.45838], [9.431875, 0.0, 2.479813], [3.360875, 1.5035, 2.479813], [1.315253, 0.0, 3.194816], [7.386253, 1.5035, 3.194816], [5.083177, 0.0, 4.21625], [-0.987823, 1.5035, 4.21625], [8.897133, 0.0, 5.05042], [2.826133, 1.5035, 5.05042], [7.57573, 0.0, 1.781834], [1.50473, 1.5035, 1.781834], [3.171397, 0.0, 3.892796], [9.242397, 1.5035, 3.892796], [10.763271, 0.0, 1.163299], [4.692271, 1.5035, 1.163299], [-0.016144, 0.0, 4.51133], [6.054856, 1.5035, 4.51133]]}, "structure_after_relaxing_A": {"symbols": ["O", "O", "O", "O", "O", "O", "O", "O", "O", "O", "O", "O", "Ga", "Ga", "Ga", "Ga", "Ga", "Ga", "Ga", "Ga"], "cell": [[12.142, 0.0, 0.0], [0.0, 3.007, 0.0], [-1.383203, 0.0, 5.676808]], "positions": [[1.869191, 0.0, 0.626473], [7.940191, 1.5035, 0.626473], [5.665795, -0.0, 1.442296], [11.736795, 1.5035, 1.442296], [9.440105, 0.0, 2.485892], [3.369105, 1.5035, 2.485892], [1.318692, -0.0, 3.190916], [7.389692, 1.5035, 3.190916], [5.093002, 0.0, 4.234512], [-0.977998, 1.5035, 4.234512], [8.889607, -0.0, 5.050335], [2.818607, 1.5035, 5.050335], [7.559335, -0.0, 1.791732], [1.488335, 1.5035, 1.791732], [3.199462, -0.0, 3.885076], [9.270462, 1.5035, 3.885076], [10.735177, -0.0, 1.147103], [4.664177, 1.5035, 1.147103], [0.023621, 0.0, 4.529705], [6.094621, 1.5035, 4.529705]]}}, {"material": "β-AlGaO₃", "is_an_ordered_model_of_an_alloy": true, "strains_along_the_cell_vectors_in_the_plane_percent": [0.92, 1.11], "principal_strains_in_the_plane_percent": [0.92, 1.11], "strain_along_the_growth_percent": -0.72, "mean_bonds_A": {"Al–O": 1.942, "Ga–O in tetrahedra": 1.848}, "electronic_permittivity_r2scan": 3.35, "share_of_exact_exchange": 0.298, "orbitals_of_the_edges_r2scan": {"valence": {"O 2p": 0.981, "Ga 4p": 0.008}, "conduction": {"O 2s": 0.308, "O 2p": 0.056, "Al 3s": 0.203, "Ga 4s": 0.427}}, "gap_eV": {"r²SCAN": 3.829, "HSE06": 4.957, "dielectric-dependent hybrid": 6.19, "that hybrid with spin–orbit coupling": 6.19}, "structure_before_relaxing_A": {"symbols": ["O", "O", "O", "O", "O", "O", "O", "O", "O", "O", "O", "O", "Al", "Al", "Al", "Al", "Ga", "Ga", "Ga", "Ga"], "cell": [[12.142, 0.0, 0.0], [0.0, 3.007, 0.0], [-1.367152, 0.0, 5.51244]], "positions": [[1.853043, 0.0, 0.606368], [7.924043, 1.5035, 0.606368], [5.671074, 0.0, 1.416697], [11.742074, 1.5035, 1.416697], [9.443988, 0.0, 2.408936], [3.372988, 1.5035, 2.408936], [1.330859, 0.0, 3.103504], [7.401859, 1.5035, 3.103504], [5.103774, 0.0, 4.095743], [-0.967226, 1.5035, 4.095743], [8.921804, 0.0, 4.906072], [2.850804, 1.5035, 4.906072], [7.584434, 0.0, 1.730906], [1.513434, 1.5035, 1.730906], [3.190413, 0.0, 3.781534], [9.261413, 1.5035, 3.781534], [10.768954, 0.0, 1.13005], [4.697954, 1.5035, 1.13005], [0.005894, 0.0, 4.38239], [6.076894, 1.5035, 4.38239]]}, "structure_after_relaxing_A": {"symbols": ["O", "O", "O", "O", "O", "O", "O", "O", "O", "O", "O", "O", "Al", "Al", "Al", "Al", "Ga", "Ga", "Ga", "Ga"], "cell": [[12.142, 0.0, 0.0], [0.0, 3.007, 0.0], [-1.426194, 0.0, 5.506162]], "positions": [[1.802434, -0.0, 0.639335], [7.873434, 1.5035, 0.639335], [5.72073, -0.0, 1.439487], [11.79173, 1.5035, 1.439487], [9.381802, -0.0, 2.402806], [3.310802, 1.5035, 2.402806], [1.334004, -0.0, 3.103356], [7.405004, 1.5035, 3.103356], [4.995076, 0.0, 4.066675], [-1.075924, 1.5035, 4.066675], [8.913373, 0.0, 4.866827], [2.842373, 1.5035, 4.866827], [7.564483, -0.0, 1.743895], [1.493483, 1.5035, 1.743895], [3.151324, -0.0, 3.762267], [9.222324, 1.5035, 3.762267], [10.769664, -0.0, 1.139996], [4.698664, 1.5035, 1.139996], [-0.053858, -0.0, 4.366166], [6.017142, 1.5035, 4.366166]]}}], "superlattice": {"thicknesses_A": {"β-AlGaO₃": 13.8, "β-Ga₂O₃": 14.2}, "atoms_held": [1, 4, 7, 10, 13, 16, 19, 21, 23, 25, 26, 28, 31, 34, 37, 39, 41, 44, 46, 48, 51, 53, 54, 56, 58, 60, 63, 66, 69, 72, 75, 78, 80, 82, 85, 88, 91, 93, 95, 98], "structure_before_relaxing_A": {"symbols": ["O", "O", "O", "O", "O", "O", "O", "O", "O", "O", "O", "O", "O", "O", "O", "O", "O", "O", "O", "O", "O", "O", "O", "O", "O", "O", "O", "O", "O", "O", "Al", "Al", "Al", "Al", "Al", "Al", "Al", "Al", "Al", "Al", "Ga", "Ga", "Ga", "Ga", "Ga", "Ga", "Ga", "Ga", "Ga", "Ga", "O", "O", "O", "O", "O", "O", "O", "O", "O", "O", "O", "O", "O", "O", "O", "O", "O", "O", "O", "O", "O", "O", "O", "O", "O", "O", "O", "O", "O", "O", "Ga", "Ga", "Ga", "Ga", "Ga", "Ga", "Ga", "Ga", "Ga", "Ga", "Ga", "Ga", "Ga", "Ga", "Ga", "Ga", "Ga", "Ga", "Ga", "Ga"], "cell": [[12.142, 0.0, 0.0], [0.0, 3.007, 0.0], [5.118508, 0.0, 27.957425]], "positions": [[1.802434, 0.0, 0.639335], [12.51824, 0.0, 6.145497], [11.092046, 0.0, 11.651659], [7.873434, 1.5035, 0.639335], [6.44724, 1.5035, 6.145497], [5.021046, 1.5035, 11.651659], [5.72073, 0.0, 1.439487], [4.294536, 0.0, 6.945649], [2.868342, 0.0, 12.451811], [11.79173, 1.5035, 1.439487], [10.365536, 1.5035, 6.945649], [8.939342, 1.5035, 12.451811], [9.381802, 0.0, 2.402806], [7.955608, 0.0, 7.908968], [6.529414, 0.0, 13.41513], [3.310802, 1.5035, 2.402806], [1.884608, 1.5035, 7.908968], [12.600414, 1.5035, 13.41513], [1.334004, 0.0, 3.103356], [12.04981, 0.0, 8.609518], [7.405004, 1.5035, 3.103356], [5.97881, 1.5035, 8.609518], [4.995076, 0.0, 4.066675], [3.568882, 0.0, 9.572837], [11.066076, 1.5035, 4.066675], [9.639882, 1.5035, 9.572837], [8.913373, 0.0, 4.866827], [7.487179, 0.0, 10.372989], [2.842373, 1.5035, 4.866827], [13.558179, 1.5035, 10.372989], [7.564483, 0.0, 1.743895], [6.138289, 0.0, 7.250057], [4.712095, 0.0, 12.756219], [1.493483, 1.5035, 1.743895], [12.209289, 1.5035, 7.250057], [10.783095, 1.5035, 12.756219], [3.151324, 0.0, 3.762267], [1.72513, 0.0, 9.268429], [9.222324, 1.5035, 3.762267], [7.79613, 1.5035, 9.268429], [10.769664, 0.0, 1.139996], [9.34347, 0.0, 6.646158], [7.917276, 0.0, 12.15232], [4.698664, 1.5035, 1.139996], [3.27247, 1.5035, 6.646158], [13.988276, 1.5035, 12.15232], [12.088142, 0.0, 4.366166], [10.661948, 0.0, 9.872328], [6.017142, 1.5035, 4.366166], [4.590948, 1.5035, 9.872328], [9.754104, 0.0, 17.230282], [8.370901, 0.0, 22.90709], [3.683104, 1.5035, 17.230282], [14.441901, 1.5035, 22.90709], [13.550708, 0.0, 18.046105], [12.167505, 0.0, 23.722913], [7.479708, 1.5035, 18.046105], [6.096505, 1.5035, 23.722913], [5.183018, 0.0, 19.089701], [15.941815, 0.0, 24.766509], [11.254018, 1.5035, 19.089701], [9.870815, 1.5035, 24.766509], [10.586808, 0.0, 14.117917], [9.203605, 0.0, 19.794725], [7.820402, 0.0, 25.471533], [4.515808, 1.5035, 14.117917], [15.274605, 1.5035, 19.794725], [13.891402, 1.5035, 25.471533], [14.361118, 0.0, 15.161513], [12.977915, 0.0, 20.838321], [11.594712, 0.0, 26.515129], [8.290118, 1.5035, 15.161513], [6.906915, 1.5035, 20.838321], [5.523712, 1.5035, 26.515129], [6.015723, 0.0, 15.977336], [4.63252, 0.0, 21.654144], [15.391317, 0.0, 27.330952], [12.086723, 1.5035, 15.977336], [10.70352, 1.5035, 21.654144], [9.320317, 1.5035, 27.330952], [15.444248, 0.0, 18.395541], [14.061045, 0.0, 24.072349], [9.373248, 1.5035, 18.395541], [7.990045, 1.5035, 24.072349], [12.467578, 0.0, 14.812077], [11.084375, 0.0, 20.488885], [9.701172, 0.0, 26.165693], [6.396578, 1.5035, 14.812077], [5.013375, 1.5035, 20.488885], [15.772172, 1.5035, 26.165693], [6.47809, 0.0, 17.750912], [5.094887, 0.0, 23.42772], [12.54909, 1.5035, 17.750912], [11.165887, 1.5035, 23.42772], [9.291737, 0.0, 15.456706], [7.908534, 0.0, 21.133514], [6.525331, 0.0, 26.810322], [3.220737, 1.5035, 15.456706], [13.979534, 1.5035, 21.133514], [12.596331, 1.5035, 26.810322]]}, "structure_after_relaxing_A": {"symbols": ["O", "O", "O", "O", "O", "O", "O", "O", "O", "O", "O", "O", "O", "O", "O", "O", "O", "O", "O", "O", "O", "O", "O", "O", "O", "O", "O", "O", "O", "O", "Al", "Al", "Al", "Al", "Al", "Al", "Al", "Al", "Al", "Al", "Ga", "Ga", "Ga", "Ga", "Ga", "Ga", "Ga", "Ga", "Ga", "Ga", "O", "O", "O", "O", "O", "O", "O", "O", "O", "O", "O", "O", "O", "O", "O", "O", "O", "O", "O", "O", "O", "O", "O", "O", "O", "O", "O", "O", "O", "O", "Ga", "Ga", "Ga", "Ga", "Ga", "Ga", "Ga", "Ga", "Ga", "Ga", "Ga", "Ga", "Ga", "Ga", "Ga", "Ga", "Ga", "Ga", "Ga", "Ga"], "cell": [[12.142, 0.0, 0.0], [0.0, 3.007, 0.0], [5.118508, 0.0, 27.957425]], "positions": [[1.808309, -0.0, 0.641187], [12.51824, 0.0, 6.145497], [11.082689, -0.0, 11.655271], [7.879309, 1.5035, 0.641187], [6.44724, 1.5035, 6.145497], [5.011689, 1.5035, 11.655271], [5.721612, 0.0, 1.426008], [4.294536, 0.0, 6.945649], [2.858791, -0.0, 12.463685], [11.792612, 1.5035, 1.426008], [10.365536, 1.5035, 6.945649], [8.929791, 1.5035, 12.463685], [9.382756, -0.0, 2.40647], [7.955608, 0.0, 7.908968], [6.531439, 0.0, 13.402146], [3.311756, 1.5035, 2.40647], [1.884608, 1.5035, 7.908968], [12.602439, 1.5035, 13.402146], [1.332206, 0.0, 3.101296], [12.04981, 0.0, 8.609518], [7.403206, 1.5035, 3.101296], [5.97881, 1.5035, 8.609518], [4.995988, 0.0, 4.062768], [3.568882, 0.0, 9.572837], [11.066988, 1.5035, 4.062768], [9.639882, 1.5035, 9.572837], [8.913373, 0.0, 4.866827], [7.487262, 0.0, 10.371263], [2.842373, 1.5035, 4.866827], [13.558262, 1.5035, 10.371263], [7.566531, 0.0, 1.740199], [6.138289, 0.0, 7.250057], [4.700763, -0.0, 12.763672], [1.495531, 1.5035, 1.740199], [12.209289, 1.5035, 7.250057], [10.771763, 1.5035, 12.763672], [3.150826, -0.0, 3.762342], [1.72513, 0.0, 9.268429], [9.221826, 1.5035, 3.762342], [7.79613, 1.5035, 9.268429], [10.767663, -0.0, 1.142684], [9.34347, 0.0, 6.646158], [7.921182, 0.0, 12.149483], [4.696663, 1.5035, 1.142684], [3.27247, 1.5035, 6.646158], [13.992182, 1.5035, 12.149483], [12.088142, 0.0, 4.366166], [10.662501, -0.0, 9.874376], [6.017142, 1.5035, 4.366166], [4.591501, 1.5035, 9.874376], [9.754949, 0.0, 17.228949], [8.370901, 0.0, 22.90709], [3.683949, 1.5035, 17.228949], [14.441901, 1.5035, 22.90709], [13.550708, 0.0, 18.046105], [12.168479, 0.0, 23.719292], [7.479708, 1.5035, 18.046105], [6.097479, 1.5035, 23.719292], [5.183018, 0.0, 19.089701], [15.940279, 0.0, 24.764371], [11.254018, 1.5035, 19.089701], [9.869279, 1.5035, 24.764371], [10.590741, 0.0, 14.106624], [9.203605, 0.0, 19.794725], [7.821913, -0.0, 25.475837], [4.519741, 1.5035, 14.106624], [15.274605, 1.5035, 19.794725], [13.892913, 1.5035, 25.475837], [14.35549, -0.0, 15.172262], [12.977915, 0.0, 20.838321], [11.595967, 0.0, 26.49921], [8.28449, 1.5035, 15.172262], [6.906915, 1.5035, 20.838321], [5.524967, 1.5035, 26.49921], [6.010078, -0.0, 15.98069], [4.63252, 0.0, 21.654144], [15.398341, -0.0, 27.333974], [12.081078, 1.5035, 15.98069], [10.70352, 1.5035, 21.654144], [9.327341, 1.5035, 27.333974], [15.444248, 0.0, 18.395541], [14.060168, -0.0, 24.072982], [9.373248, 1.5035, 18.395541], [7.989168, 1.5035, 24.072982], [12.461802, -0.0, 14.819468], [11.084375, 0.0, 20.488885], [9.70345, 0.0, 26.162586], [6.390802, 1.5035, 14.819468], [5.013375, 1.5035, 20.488885], [15.77445, 1.5035, 26.162586], [6.478857, -0.0, 17.753279], [5.094887, 0.0, 23.42772], [12.549857, 1.5035, 17.753279], [11.165887, 1.5035, 23.42772], [9.298481, 0.0, 15.453256], [7.908534, 0.0, 21.133514], [6.522777, -0.0, 26.812819], [3.227481, 1.5035, 15.453256], [13.979534, 1.5035, 21.133514], [12.593777, 1.5035, 26.812819]]}}, "run_times": ["r²SCAN relaxation of a strained layer in the DFT code (20 atoms): 13 s on 16 vCPUs (AMD EPYC).", "r²SCAN bands and permittivity of a strained layer in the DFT code (20 atoms): 75 s on 16 vCPUs (AMD EPYC).", "r²SCAN, HSE06, dielectric-dependent hybrid and spin–orbit levels of a strained layer in the DFT code (20 atoms): 167 s on 16 vCPUs (AMD EPYC).", "r²SCAN relaxation of a strained layer in the DFT code (20 atoms): 17 s on 16 vCPUs (AMD EPYC).", "r²SCAN bands and permittivity of a strained layer in the DFT code (20 atoms): 437 s on 16 vCPUs (Intel Xeon).", "r²SCAN, HSE06, dielectric-dependent hybrid and spin–orbit levels of a strained layer in the DFT code (20 atoms): 44 s on 16 vCPUs (AMD EPYC).", "r²SCAN relaxation of the superlattice (100 atoms): 123 s on 16 vCPUs (AMD EPYC)."]}